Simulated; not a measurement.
{"formula": "Ba2Zn4Al3Sn", "space_group": "P-4m2", "property": "optical response and colour of a metal", "method": {"name": "r²SCAN", "program": "dft", "known_error": "In our tests on 21 metals, its reflectance near 633 nm missed the measured one by 4 percentage points in the median, but by 19 to 28 in copper, TiN and AuAl₂, and in an earlier test by 38 in VN."}, "notes": ["The spectrum is that of independent particles, without local fields or spin–orbit coupling. The free electrons' damping isn't calculated, but taken as 0.1 eV. The transitions between bands are smeared by 0.1 eV, and their lifetimes, which would smooth peaks and dips, are left out.", "A reflectance is a flat surface's at normal incidence, and the colour is that of its mirror reflection in daylight. They and ε are means over polarisations. The film is free-standing and has that mean ε, and the sunlight is AM1.5G. The sphere is far smaller than the wavelength, and a value for a range is a mean over photon energy. The dip is the lowest clear local minimum from 390 to 750 nm, and its place is only rough.", "The lowest plasmon is taken as the first energy at which ε₁ rises through zero with an ε₂ under 2, or under 5 if that zero is sharp. The strongest peak of energy loss can lie far higher. Over 8 eV ε₁ often grazes zero, so the plasmon can be many eV wide, and another zero could have counted. Its energy hasn't been tested against measurement."], "values": {"unscreened_plasma_energy_of_free_electrons_eV": 4.72, "least_unscreened_plasma_energy_over_polarisations_eV": 3.58, "polarisation_of_plasmon_and_onset": "across c", "lowest_plasmon_eV": 11.21, "interband_onset_eV": null, "reflectance_percent": {"450 nm": 58, "550 nm": 53, "633 nm": 57, "650 nm": 57}, "permittivity_at_633_nm": {"ε1": -3.7, "ε2": 22}, "dip_in_reflectance": {"wavelength_nm": 530, "reflectance_percent": 52}, "interband_ε2": {"0.5 eV": 54, "0.75 eV": 31, "1 eV": 16, "1.25 eV": 13, "1.5 eV": 18, "2 eV": 20, "3 eV": 14, "5 eV": 5.0}, "plasmonic_quality_−ε1/ε2_at_633_nm": 0.17, "colour_CIELAB": {"L*": 79, "a*": 4, "b*": -3, "C*": 5}, "sunlight_absorbed_by_an_opaque_piece_percent": 39, "daylight_through_a_10_nm_film_percent": 24, "width_of_hyperbolic_range_eV": 0.0, "absorption_of_a_small_sphere_in_water_um2_per_um3": {"400 to 700 nm": 14, "700 to 1350 nm": 7.1}, "mean_interband_ε2_from_800_to_2500_nm": 23}, "structure": {"cell": {"a": 4.554, "c": 11.189}, "sites": [["Ba", "2g", 0, 0.5, 0.2435], ["Zn", "1a", 0, 0, 0], ["Zn", "1b", 0.5, 0.5, 0], ["Zn", "2g", 0, 0.5, 0.6419], ["Al", "1c", 0.5, 0.5, 0.5], ["Al", "2g", 0, 0.5, 0.8801], ["Sn", "1d", 0, 0, 0.5]], "relaxed_in": "r²SCAN", "starting_structure": "a calculated one from the Alexandria database"}, "ground_state": {"method": "r²SCAN", "program": "dft", "energy_above_hull_meV_per_atom": 74, "magnetic_order": "none"}, "notes_on_the_results": {"notes": ["The free electrons' plasma energy is 4.72 eV (5.2 across c and 3.6 along c). The plasmon is given for light polarised across c, where the crystal conducts best. That polarisation's ε₁ first rises through zero at 1.36 eV, but with an ε₂ of 15 that is too damped to count as a plasmon. The lowest zero that is sharp, or has little loss, is the plasmon at 11.21 eV.", "Up to 8 eV, the mean ε₂ of the transitions between bands has a local peak of 23 at 1.8 eV. For light polarised across c, the ε₂ of the transitions between bands is already over 1 at 0.3 eV, the lowest energy that is looked at, so no onset is given. A clear window, in which it stays under 1 just above the plasmon, is looked for only where the plasmon lies under 5 eV.", "At 633 nm, by axis, ε is −7.0 + 25i across c and 2.9 + 16i along c. Depending on the polarisation, it reflects 63% across c and 47% along c, a contrast of 16 points.", "Between 0.5 and 5 eV, a small sphere of it in water absorbs with its most prominent peak at 1.32 eV, where its cross-section for each volume is 10 μm² per μm³ and ε is −4.2 + 12i for the polarisation that absorbs most. By 5 eV that cross-section has risen further, to 105. The sphere's plasmon needs ε₁ near −3.5 and a small ε₂.", "From 1.76 eV to 2.66 eV, ε₁ is negative for one polarisation and positive for another, and that is the widest of several such stretches. But to count as hyperbolic it has to be larger in size than ε₂ in both, and no such range is 0.05 eV wide. Within that stretch it comes nearest at 1.90 eV, where ε is −5.3 + 27i across c and 3.2 + 16i along c."]}, "run_times": {"this_property": ["r²SCAN single point with independent-particle optics (10 atoms, 256 k-points, 128-point k-mesh for the optics, 123 bands, k·p interpolation between the k-points): 93 s on 4 vCPUs (Intel Xeon)."]}}